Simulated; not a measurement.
{"formula": "La8GaAl7O24", "space_group": "Pm-3m", "property": "Bader charges", "method": {"name": "r²SCAN, with Bader's analysis of the density", "program": "our DFT code", "known_error": "In our tests on over 100 crystals, our DFT code's and VASP's mean charges of an element differed by 0.01 e in the median, and by about 0.3 e at most, in perchlorates, where our DFT code's match a calculation with all the electrons."}, "notes": ["Sites are numbered by element in the order of the structure's list, and are given only where an element's atoms differ by 0.05 e or more.", "A Bader charge is not an oxidation state: in a salt it's usually smaller, and in an alloy it also counts how the atoms share the space.", "Our own script averages the atoms' charges, and gives any maximum of the density on a bond between two like atoms of a non-metal or metalloid to those atoms.", "The remaining notes are on the crystal's structure and ground state.", "The gap in r²SCAN is typically 20 to 30% too narrow, by our tests."], "values": {"mean_charges_e": {"La": 2.16, "Ga": 2.04, "Al": 2.6, "O": -1.56}, "charges_of_unlike_sites_e": {"O1": -1.5, "O2": -1.58, "O3": -1.58}, "mean_basin_volumes_Å3": {"La": 16.7, "Ga": 6.2, "Al": 3.0, "O": 11.6}}, "structure": {"cell": {"a": 7.597}, "sites": [["La", "8g", 0.2506, 0.2506, 0.2506], ["Ga", "1a", 0, 0, 0], ["Al", "1b", 0.5, 0.5, 0.5], ["Al", "3c", 0, 0.5, 0.5], ["Al", "3d", 0.5, 0, 0], ["O", "6e", 0.2553, 0, 0], ["O", "6f", 0.2504, 0.5, 0.5], ["O", "12h", 0.2507, 0.5, 0]], "relaxed_in": "r²SCAN", "starting_structure": "a calculated one from the Materials Project"}, "ground_state": {"method": "r²SCAN", "program": "our DFT code", "energy_above_hull_meV_per_atom": 8, "magnetic_order": "none"}, "run_times": {"this_property": ["Our DFT code, r²SCAN single point with Bader charges (40 atoms, 5×5×5 k-mesh): 13 s on 16 vCPUs (AMD EPYC)."]}}